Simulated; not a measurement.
{"formula": "BaCuInSn2", "space_group": "Imm2", "property": "relaxed structure and formation energy", "method": {"name": "r²SCAN", "program": "dft", "known_error": "On alloys and other crystals with few anions or none in our tests, it missed measured formation enthalpies by 0.05 eV per atom and volumes by 1.5% on average. Its competing phases and elements may have used one too. Put on one zero, their energies agreed within 0.13 meV per atom in nine of ten, but about one magnetic run in fifty ended in another state."}, "notes": ["A learned potential took the relaxation's first steps, and DFT finished it. No distortion of lower symmetry was looked for, except any that an order of spins or orbitals brings, so the crystal may be unstable against one.", "The values with spin–orbit coupling rest on a further run, with no atom moved. All the others leave it out.", "The hull is built from a list of measured and predicted phases of these elements, in the same method. Most of those were relaxed by a learned potential and then loosely by DFT, which in a few left the potential's cell as it was.", "In our tests the cohesive energies of 22 transition metals missed by 0.4 eV per atom on average, and a compound carries its elements' errors in proportion.", "The states at the Fermi level are averaged over about 0.1 eV.", "A label such as Sn1 counts that element's sites, in the structure's order.", "The formation energy is relative to bcc Ba, fcc Cu, tetragonal In and grey Sn.", "Our list of phases has no other structure of this formula, so none was compared.", "r²SCAN puts grey tin, the reference for Sn, about 0.1 eV per atom too far below white tin, the metal (against the real difference in Mehl et al., arXiv:2010.07168). So a metal's formation energy can be about 0.1 eV too high for each Sn atom, as our fit to measured intermetallics also finds, with a wide scatter. That changes its energy above the hull only where elemental Sn is a competing phase."], "values": {"formation_energy_eV_per_atom": -0.442, "energy_above_hull_meV_per_atom": 2, "cohesive_energy_eV_per_atom": 3.41, "band_gap_eV": 0.0, "states_at_fermi_level_per_eV_per_atom": 0.28, "unenhanced_sommerfeld_coefficient_mJ_per_K2_per_mol_of_atoms": 0.67, "density_g_per_cm3": 6.89, "volume_Å3_per_atom": 26.68, "magnetic_order": "none", "formation_energy_with_spin_orbit_eV_per_atom": -0.443, "band_gap_with_spin_orbit_eV": 0.0, "states_at_fermi_level_with_spin_orbit_per_eV_per_atom": 0.29, "dimensions_of_bonding": 3, "is_polar": true, "nearest_neighbours_Å": {"Cu–Sn": 2.63, "Cu–In": 2.71, "Ba–Sn": 3.58}, "neighbours": {"Ba": "8 Sn (4 at 3.58, 2 at 3.72 and 2 at 3.74 Å), 4 In (2 at 3.63 and 2 at 3.83 Å) and 4 Cu at 3.78 Å", "Cu": "3 Sn (1 at 2.63 and 2 at 2.68 Å), 2 In at 2.71 Å and 4 Ba at 3.78 Å", "In": "2 Cu at 2.71 Å (130° apart), 6 Sn (2 at 3.06 and 4 at 3.43 Å) and 4 Ba (2 at 3.63 and 2 at 3.83 Å) [distorted cuboctahedron]", "Sn1": "1 Cu at 2.63 Å, 2 In at 3.06 Å, 2 Sn at 3.06 Å and 4 Ba at 3.58 Å", "Sn2": "2 Cu at 2.68 Å (126° apart), 2 Sn at 3.06 Å, 4 In at 3.43 Å and 4 Ba (2 at 3.72 and 2 at 3.74 Å) [distorted cuboctahedron]"}, "lowest_mixture_of_other_formulas": [{"formula": "BaCuSn3", "space_group": "I4mm", "share_of_atoms": 0.357, "formation_energy_eV_per_atom": -0.422, "structure_is_by_analogy": true}, {"formula": "BaIn4", "space_group": "I4/mmm", "share_of_atoms": 0.25, "formation_energy_eV_per_atom": -0.513, "structure_is_from": "the Materials Project"}, {"formula": "BaCu9Sn4", "space_group": "I4/mcm", "share_of_atoms": 0.2, "formation_energy_eV_per_atom": -0.153, "structure_is_from": "the Materials Project"}, {"formula": "BaSn2", "space_group": "P-3m1", "share_of_atoms": 0.193, "formation_energy_eV_per_atom": -0.696, "structure_is_from": "the Materials Project"}], "energy_above_that_mixture_meV_per_atom": 2}, "structure": {"cell": {"a": 4.789, "b": 4.914, "c": 11.336}, "sites": [["Ba", "2a", 0, 0, 0], ["Cu", "2a", 0, 0, 0.36], ["In", "2b", 0, 0.5, 0.2593], ["Sn", "2a", 0, 0, 0.5916], ["Sn", "2b", 0, 0.5, 0.7531]], "relaxed_in": "r²SCAN", "before_relaxation": {"source": "a guess, made by putting other elements into another crystal's structure, and relaxing or resizing it with learned potentials", "space_group": "Imm2", "cell": {"a": 4.803, "b": 4.891, "c": 11.287}, "sites": [["Ba", "2a", 0, 0, 0], ["Cu", "2a", 0, 0, 0.3626], ["In", "2b", 0, 0.5, 0.2611], ["Sn", "2a", 0, 0, 0.5948], ["Sn", "2b", 0, 0.5, 0.756]]}}, "notes_on_the_results": {"notes": ["The relaxed crystal is itself among the listed phases, one built by analogy with a form of BaAuInSn₂.", "No moments survive from a start with parallel spins.", "Its electrons could fill whole bands, but these overlap the next by at least 1.01 eV."]}, "run_times": {"relaxation_and_ground_state": ["The learned potential PET-MAD, first guess at the structure, which DFT may not use (5 atoms): 17 s on 4 vCPUs (AMD EPYC).", "r²SCAN single point, 4 runs (5 atoms): from 9 s (256 k-points, light settings) to 26 s (600 k-points) on 4 vCPUs (AMD EPYC), summing to 66 s.", "r²SCAN relaxation (5 atoms, 288 k-points, 5 steps): 27 s on 4 vCPUs (AMD EPYC).", "r²SCAN relaxation (5 atoms, 600 k-points, 4 steps): 19 s on 16 vCPUs (AMD EPYC).", "r²SCAN single point with band energies (5 atoms, 320 k-points, bands at 258 k-points): 59 s on 4 vCPUs (AMD EPYC).", "r²SCAN single point with density of states (5 atoms, 147 k-points, 1,176-point k-mesh for the density of states): 39 s on 4 vCPUs (AMD EPYC).", "r²SCAN+SOC single point with density of states (5 atoms, 147 k-points, 1,176-point k-mesh for the density of states): 43 s on 16 vCPUs (AMD EPYC).", "Together these used 30 vCPU-minutes."]}}